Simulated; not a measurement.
{"formula": "MgCr2S4", "space_group": "P-3m1", "property": "magnetic ordering temperature, exchange couplings and magnons", "method": {"name": "r²SCAN+rVV10 fit to collinear orders' energies, with a classical Monte Carlo", "program": "The DFT code and UppASD 6.0.2", "known_error": "On insulators in our tests, it came within a quarter of the measured ordering temperature for 8 of 17, and was mostly too high."}, "notes": ["These values belong to the calculated collinear order, which may well not be the real one, and another order would have others.", "The couplings are from the energies of collinear orders, with the relaxed crystal held. 16 runs were made, in cells of up to 28 atoms. The k-meshes have 48 to 225 points.", "The Curie–Weiss temperature is much rougher than an ordering temperature, and can have the wrong sign where couplings compete.", "A coupling's neighbours are the number of such pairs that an atom of its first site has, on average.", "With the same couplings, quantum spins S would have mean-field and Curie–Weiss temperatures (S + 1)/S times as large as these classical ones.", "For Cr, Mn, Fe and Ni, r²SCAN's couplings are about 1.2 to 2.2 times too strong (judging by Alaei et al., arXiv:2504.15764). Classical spins order too low, which partly hides that in the temperature.", "The remaining notes are on the crystal's structure and ground state.", "Without a U, the gap in r²SCAN+rVV10 of a compound with moments on an open d shell can be several times too narrow.", "r²SCAN+rVV10 can choose the wrong magnetic order, or give one to a crystal that really has none."], "caution": "The crystal's structure or ground state is in some doubt; see the notes after the results.", "values": {"curie_temperature_K": 296, "mean_field_temperature_K": 495, "curie_weiss_temperature_K": 495, "model_keeps_the_order": true, "magnon_bandwidth_meV": 124, "spin_wave_stiffness_meV_Å2": 118, "exchange_stiffness_pJ_per_m": 2.3, "mean_spins_with_what_they_induce_μB": {"Cr": 3.0}, "chief_couplings": [{"pair": "Cr–Cr", "distance_Å": 3.49, "neighbours": 6, "J_meV": 20.4}, {"pair": "Cr–Cr", "distance_Å": 6.05, "neighbours": 6, "J_meV": 0.7}, {"pair": "Cr–Cr", "distance_Å": 6.2, "neighbours": 1, "J_meV": -0.45}, {"pair": "Cr–Cr", "distance_Å": 6.4, "neighbours": 6, "J_meV": 0.42}, {"pair": "Cr–Cr", "distance_Å": 6.99, "neighbours": 6, "J_meV": -0.32}, {"pair": "Cr–Cr", "distance_Å": 7.12, "neighbours": 6, "J_meV": 0.18}]}, "structure": {"cell": {"a": 3.493, "c": 11.562}, "sites": [["Mg", "1a", 0, 0, 0], ["Cr", "2c", 0, 0, 0.2682], ["S", "2d", "1/3", "2/3", 0.1348], ["S", "2d", "1/3", "2/3", 0.6281]], "relaxed_in": "r²SCAN+rVV10", "starting_structure": "a calculated one from the Materials Project"}, "ground_state": {"method": "r²SCAN+rVV10", "program": "dft", "energy_above_hull_meV_per_atom": 89, "magnetic_order": "ferromagnetic", "kind_of_order_is_decided_in_this_method": false}, "notes_on_the_results": {"notes": ["They are fitted to E = −Σ J e·e over pairs of unit vectors, so a positive J favours parallel spins. There are 7 couplings, out to 7.1 Å, which take in those of longer bonds. Of the couplings, 1 is too small to tell from none, and taken as none. The fit misses the energies by 0.27 meV per spin, where those energies span 86 meV per spin.", "All of one atom's couplings add up to: Cr +128 meV.", "In the model this order is stable against every small turn, so no spiral, canting or other order lies lower.", "The magnons are from linear spin-wave theory without anisotropy. Their stiffness is the geometric mean of three principal values that run from 23 to 270 meV Å².", "The remaining notes are on the crystal's structure and ground state.", "The crystal lies 89 meV per atom above another structure of this formula, one from the Materials Project in space group Fd-3m.", "The magnetic order is undecided, since the lowest states are too close to rank with confidence.", "The gap depends on the order: in r²SCAN+rVV10 and on the same k-points, another state, with opposed spins and no net moment, has a gap that is 0.06 eV wider."]}, "run_times": {"this_property": ["r²SCAN+rVV10 single point, 2 runs (7 atoms, 225 k-points, spin-polarised): 10 to 12 s each on 4 vCPUs (Intel Xeon).", "r²SCAN+rVV10 single point, 14 runs (spin-polarised): from 5 s (14 atoms, 144 k-points) to 35 s (28 atoms, 48 k-points) on 16 vCPUs, summing to 3.2 min.", "UppASD, classical Heisenberg Monte Carlo temperature scan with the model's ground state and spin waves (2 spins and 31 couplings per cell, supercells of some thousands of spins): 33 s on 16 vCPUs (AMD EPYC).", "Together these used 62 vCPU-minutes."]}}